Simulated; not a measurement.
{"formula": "CuAlP2Se6", "space_group": "R3", "property": "band gap", "method": {"name": "HSE06, without phonons or spin–orbit coupling, but for the values that name the coupling", "program": "dft", "known_error": "In our tests on 80 compounds of Cu or Ag, HSE06 missed the measured gap by 0.35 eV on average, and was usually too narrow."}, "notes": ["HSE06's band edges were sought on its k-mesh, at points where the ground state's bands lie at or near their edges, and where its own levels pointed to a narrower gap. So a place that symmetry doesn't fix is usually taken from those bands, and is only rough.", "Coordinates of k are in the reciprocal axes of the conventional cell."], "caution": "The crystal's structure or ground state is in some doubt; see the notes after the results.", "structure": {"cell": {"a": 6.299, "c": 20.07}, "sites": [["Cu", "3a", 0, 0, 0], ["Al", "3a", 0, 0, 0.4033], ["P", "3a", 0, 0, 0.6747], ["P", "3a", 0, 0, 0.7848], ["Se", "9b", 0.0105, 0.3477, 0.1454], ["Se", "9b", 0.0252, 0.6497, 0.9774]], "relaxed_in": "r²SCAN+rVV10", "starting_structure": "a calculated one from the Materials Project"}, "values": {"band_gap_eV": 2.27, "gap_type": "indirect", "valence_top_at": "near k = (0.31, 0.34, 0.7)", "conduction_bottom_at": "Γ", "least_direct_gap_eV": 2.35, "least_direct_gap_at": "Γ", "band_gap_with_spin_orbit_eV": 2.23}, "ground_state": {"method": "r²SCAN+rVV10", "program": "dft", "energy_above_hull_meV_per_atom": 0, "band_gap_eV": 1.66, "magnetic_order": "none"}, "notes_on_the_results": {"notes": ["The gap with spin–orbit coupling is HSE06's, less the 0.04 eV that the coupling takes from the gap in r²SCAN on this structure.", "The remaining notes are on the crystal's structure and ground state.", "The crystal's relaxation moved far from the starting structure."]}, "run_times": {"this_property": ["HSE06 single point with band energies (10 atoms, 50 k-points, bands at 5 k-points): 34 s on 16 vCPUs (AMD EPYC).", "r²SCAN single point, 2 runs (10 atoms): 11 s (50 k-points) and 23 s (196 k-points) on 4 vCPUs (AMD EPYC).", "r²SCAN single point with band energies, 3 runs (10 atoms, 50 k-points): from 14 s (bands at 25 k-points) to 20 s (bands at 64 k-points) on 4 vCPUs (AMD EPYC), summing to 49 s.", "r²SCAN+SOC single point with band energies (10 atoms, 50 k-points, with a search for the band edges over many further k-points): 22 s on 16 vCPUs (AMD EPYC).", "Together these used 20 vCPU-minutes.", "Of these, the runs added for a study of the band edges with spin–orbit coupling (methods run: r²SCAN, r²SCAN+SOC) used 11 vCPU-minutes.", "A calculation may also rest on runs that weren't added for it."]}}